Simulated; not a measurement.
{"film": "amorphous InGaZnO₄ (cooled at 3 K/ps)", "defect": "one H in an oxygen vacancy", "method": "Plane-wave PAW DFT in VASP 6.6.1, with the potentials In_d, Ga_d_GW, Zn, O and H, at 450 eV, in a periodic amorphous cell of about 72 metal atoms, made self-consistent at the one k-point (¼, ¼, ¼). Each run begins with a rough one in PBEsol, which in a charged cell gives a BRMIX warning, as it starts from neutral atoms. Every run is a single point at a structure that r²SCAN relaxed in our DFT code, in a cell that a learned potential had quenched. A defect's structure is a minimum from a search about one site. It needn't be the lowest there, nor its charge the stable one. The cell has one defect for about 100 O, and a uniform background cancels any charge. Its O are matched to the perfect film's by the least movement, which also names any vacant site, and a distance from the defect is from the nearest of that site and its H. r²SCAN and LAK are meta-GGAs, and HSE06 is a screened hybrid. A hyperfine coupling, as ESR or ENDOR sees it, is between the cell's one unpaired electron and a nucleus, with the atoms at rest, scalar relativity and no spin–orbit coupling. It has an isotropic (Fermi contact) part and a dipolar one, and its principal values include both. The core's polarisation is included for O, and left out for the metals. The nuclear g-factors are 5.586 for ¹H, −0.758 for ¹⁷O, 1.231 for ¹¹⁵In, 1.344 for ⁶⁹Ga and 0.350 for ⁶⁷Zn, from PySCF's table. An atom's spin is that within its own sphere, so the atoms' spins add up to less than one, and H's small sphere holds only about 37% of a neutral H atom's. The spread is the share of the atoms over which the spin lies, by the participation ratio of their spins' sizes. The pattern's standard deviation is that in field of all the ESR lines together, resolved splittings included, from the couplings of all the cell's In, Ga and H, taken as those isotopes, over all directions, at a g of 2 and in a much greater field. It isn't one line's width, and where one nucleus gives most of it, ESR may see separate lines. In, Ga and Zn count as bonded to O within 2.65, 2.35 and 2.5 Å, and to H within 2.45, 2.2 and 2.25, and H to O within 1.3.", "film's_making": "The film is modelled by 8 cubic, periodic and stoichiometric cells of 168 atoms, with no surface and no hydrogen of their own. A learned potential cooled each from a melt, at 3 K/ps from 1,900 to 700 K, at no pressure. r²SCAN relaxed the cells to zero pressure, though a cube keeps a shear stress of about 1 GPa, and aged them: it put a vacancy (neutral, and +2) or a proton at each O, or a hydride beside each metal atom, relaxed, undid that and relaxed again, and kept any form that was over 0.04 eV lower with no O–O or metal–metal bond. A wider search can still find lower ones. A sputtered or ALD film isn't made so, and its structure may differ.", "known_errors": "Such a form is almost never the stable one, and many sites have none. Of about 2,100, 99% lay over the mean of the two neighbouring charges in HSE06, and a neutral H atom by 1.7 to 3.2 eV. In eight small radicals in r²SCAN, each element's largest principal values were on average within 3% of those of PySCF with all electrons. In another, whose spin lies in a p orbital of O, r²SCAN's isotropic part there was 50% too large, and HSE06's 4%. At a Zn with spin in its d shell, the core's term that is left out can exceed the isotropic coupling. In six defects' cells in r²SCAN, four k-points moved the largest isotropic coupling by at most 3%, though in three the gap closed, so a larger cell, which wasn't tried, might not hold the electron so. LAK's and HSE06's values are at r²SCAN's structure, and would differ at their own. No second code has repeated a film.", "lab_check": "Against the largest principal values at ten nuclei, of interstitial Zn in ZnSe, H in CaF₂, muonium in MgO and the radicals ZnH, GaO and InO, HSE06's median miss was 5%, with eight within 30%, which passes our bars of 15% and three quarters. r²SCAN's was 5%, and LAK's 6%. But the only Ga and In among them, in GaO and InO, were 46 and 68% too small in HSE06, 30 and 44% in r²SCAN, and 10 and 12% in LAK. We found no measured coupling of a vacancy, or in a film.", "series": "Hyperfine couplings: single H atoms in oxygen vacancies in amorphous InGaZnO₄ (cooled at 3 K/ps)", "cell": {"name": "cell 6, site 91", "atoms_with_no_defect": "In24 Ga24 Zn24 O96", "side_Å": 12.9, "film's_density_g/cm³": 5.88}, "charge": "0", "hydrogen_is": "H on metal", "metals_about_the_vacant_site_in_the_perfect_film": "InGaZn", "atoms_within_4_Å_of_the_defect_or_described_below,_by_their_numbers_in_this_cell,_xyz_in_Å": "the vacant site: -3.84 0.04 1.32; H 167: 0.00 0.00 0.00; Ga 24: 0.41 -1.55 0.20; In 19: -1.75 0.53 0.85; Zn 52: -3.14 -0.82 3.35; O 104: -2.11 0.03 -1.14; In 21: -5.42 1.61 0.19; O 120: 1.64 -1.17 1.49; Zn 69: -5.16 -1.88 0.34; Zn 71: -0.73 -0.26 -2.43; O 133: 1.13 0.23 -2.30; Ga 45: 1.61 1.62 -1.27; O 78: -5.54 -0.31 -0.65; O 111: -0.40 1.34 2.37; O 102: -4.97 2.53 2.04; O 94: -1.06 -2.62 -0.01; O 131: 0.12 2.65 -1.01; O 130: -3.68 -2.83 1.29; O 85: 2.53 1.38 0.38; O 110: -1.42 -1.15 2.45; O 112: -2.30 2.66 0.73; O 100: 1.59 -2.50 -0.87; Zn 48: 1.36 2.09 1.87; O 114: -3.00 0.80 4.30; Zn 55: -3.86 0.08 -1.87; Ga 40: 3.15 -0.47 0.57; In 22: 0.56 -0.49 3.22; Ga 47: -3.30 3.39 2.12; O 160: -4.51 -2.04 4.05; O 83: -4.34 1.97 -1.60; O 135: 0.18 -2.09 -3.09; In 9: 2.42 -1.48 -2.58; Ga 30: -1.05 3.75 -0.06; Zn 51: -5.08 -3.39 2.70; O 134: 6.37 -2.87 1.41; In 0: -0.39 -3.56 -1.75", "about_this_form": ["This form is a minimum in r²SCAN, but not in HSE06. Relaxing it in HSE06 in our DFT code led to another structure, with a move of 0.5 Å. All values here, HSE06's included, are at r²SCAN's structure.", "In r²SCAN this form's highest filled level lies over the conduction edge or within 0.3 eV of it, so in a larger cell the band may take its electrons."], "electrons": "one more than O²⁻, OH⁻, H⁻ and H₂ need", "energy_over_the_mean_of_the_two_neighbouring_charges'_forms_in_HSE06_in_dft,_which_is_positive_if_this_form_is_never_the_stable_one_eV": 1.97, "spin's_spread": {"r²SCAN": 0.09, "LAK": 0.079, "HSE06": 0.06}, "atom_with_the_most_spin_in_its_sphere": {"r²SCAN": "In 19", "LAK": "In 19", "HSE06": "In 19"}, "nuclei,_which_are_any_H_and_the_atoms_with_the_most_spin_or_contact_density": [{"nucleus": "¹H of atom 167", "neighbours_(and_how_many_O_each_metal_has)": "Ga at 1.61 Å (3 O), In at 2.02 Å (4 O); nearest O at 2.40 and 2.51 Å", "spin_in_s,_p_and_d": {"r²SCAN": "0.004 0.000 0.000", "LAK": "0.003 0.000 0.000", "HSE06": "0.003 0.000 0.000"}, "isotropic_coupling_MHz": {"r²SCAN": 14.6, "LAK": 11.5, "HSE06": 12.7}, "principal_values_MHz": {"r²SCAN": [13.5, 14.0, 16.4], "LAK": [10.3, 10.8, 13.3], "HSE06": [11.4, 11.9, 14.6]}}, {"nucleus": "¹¹⁵In of atom 19", "neighbours": "O at 2.09, 2.19, 2.20 and 2.34 Å; H at 2.02 Å; nearest metal Ga at 3.07 Å", "from_the_defect_Å": 2.02, "in_the_perfect_film": "O at 2.05, 2.11, 2.16, 2.16 and 2.36 Å; nearest metal Ga at 3.03 Å", "moved_from_there_Å": 0.15, "spin_in_s,_p_and_d": {"r²SCAN": "0.072 0.048 0.005", "LAK": "0.076 0.052 0.004", "HSE06": "0.087 0.049 0.007"}, "isotropic_coupling_MHz": {"r²SCAN": 2230, "LAK": 2210, "HSE06": 2492}, "principal_values_MHz": {"r²SCAN": [2177, 2180, 2333], "LAK": [2151, 2154, 2324], "HSE06": [2434, 2437, 2606]}}, {"nucleus": "¹⁷O of atom 110", "neighbours_(and_how_many_O_each_metal_has)": "Zn at 1.97 Å (3 O), In at 2.16 Å (6 O), In at 2.22 Å (6 O), In at 2.34 Å (4 O)", "from_the_defect_Å": 2.93, "in_the_perfect_film": "Ga at 2.04 Å (5 O), In at 2.09 Å (6 O), In at 2.16 Å (6 O), In at 2.36 Å (5 O)", "moved_from_there_Å": 0.6, "spin_in_s,_p_and_d": {"r²SCAN": "0.008 0.031 0.000", "LAK": "0.008 0.035 0.000", "HSE06": "0.010 0.032 0.000"}, "isotropic_coupling_MHz": {"r²SCAN": -79, "LAK": -79, "HSE06": -88}, "principal_values_MHz": {"r²SCAN": [-73, -73, -91], "LAK": [-73, -73, -92], "HSE06": [-80, -81, -102]}}, {"nucleus": "¹⁷O of atom 104", "neighbours_(and_how_many_O_each_metal_has)": "Zn at 1.90 Å (4 O), Zn at 1.91 Å (4 O), In at 2.09 Å (4 O)", "from_the_defect_Å": 2.4, "in_the_perfect_film": "Ga at 1.88 Å (5 O), Zn at 1.90 Å (4 O), In at 2.05 Å (5 O)", "moved_from_there_Å": 1.4, "spin_in_s,_p_and_d": {"r²SCAN": "0.005 0.032 0.000", "LAK": "0.006 0.036 0.000", "HSE06": "0.006 0.034 0.000"}, "isotropic_coupling_MHz": {"r²SCAN": -49.2, "LAK": -51.2, "HSE06": -54.3}, "principal_values_MHz": {"r²SCAN": [-42.6, -43.2, -61.9], "LAK": [-44.4, -44.9, -64.2], "HSE06": [-47.0, -47.4, -68.4]}}, {"nucleus": "¹¹⁵In of atom 21", "neighbours": "O at 2.03, 2.10, 2.12 and 2.12 Å; nearest metal Zn at 3.00 Å", "from_the_defect_Å": 2.5, "in_the_perfect_film": "O at 2.09, 2.16, 2.17, 2.17 and 2.20 Å; nearest metal Zn at 2.91 Å", "moved_from_there_Å": 0.35, "spin_in_s,_p_and_d": {"r²SCAN": "0.022 0.007 0.002", "LAK": "0.020 0.005 0.002", "HSE06": "0.023 0.007 0.002"}, "isotropic_coupling_MHz": {"r²SCAN": 682, "LAK": 594, "HSE06": 653}, "principal_values_MHz": {"r²SCAN": [673, 675, 700], "LAK": [583, 587, 612], "HSE06": [642, 645, 673]}}, {"nucleus": "⁶⁷Zn of atom 52", "neighbours": "O at 1.88, 1.96 and 1.97 Å; nearest metal Zn at 2.87 Å", "from_the_defect_Å": 2.32, "in_the_perfect_film": "O at 1.88, 1.88 and 1.95 Å; nearest metal Zn at 3.18 Å", "moved_from_there_Å": 0.85, "spin_in_s,_p_and_d": {"r²SCAN": "0.010 0.007 0.007", "LAK": "0.008 0.006 0.008", "HSE06": "0.011 0.007 0.006"}, "isotropic_coupling_MHz": {"r²SCAN": 46.4, "LAK": 37.8, "HSE06": 46.9}, "principal_values_MHz": {"r²SCAN": [44.0, 44.3, 50.7], "LAK": [35.0, 35.2, 43.1], "HSE06": [44.5, 44.8, 51.4]}}, {"nucleus": "¹¹⁵In of atom 22", "neighbours": "O at 2.07, 2.15, 2.18, 2.19, 2.22 and 2.24 Å; nearest metal Zn at 3.02 Å", "from_the_defect_Å": 3.31, "in_the_perfect_film": "O at 2.07, 2.13, 2.16, 2.18, 2.21 and 2.23 Å; nearest metal Zn at 2.98 Å", "moved_from_there_Å": 0.1, "spin_in_s,_p_and_d": {"r²SCAN": "0.005 0.002 0.000", "LAK": "0.005 0.002 0.000", "HSE06": "0.006 0.002 0.000"}, "isotropic_coupling_MHz": {"r²SCAN": 167, "LAK": 138, "HSE06": 159}, "principal_values_MHz": {"r²SCAN": [164, 164, 171], "LAK": [135, 135, 143], "HSE06": [156, 156, 164]}}], "ESR_pattern's_standard_deviation_mT": {"whole": {"r²SCAN": 241.1, "LAK": 236.0, "HSE06": 265.5}, "without_the_nucleus_that_adds_most": {"r²SCAN": 75.6, "LAK": 64.9, "HSE06": 71.1}}, "run_times": ["r²SCAN single point with spin, and hyperfine couplings, in VASP (168 atoms): 1,958 s on 16 vCPUs (Intel Xeon).", "LAK single point with spin, and hyperfine couplings, in VASP (168 atoms): 2,542 s on 16 vCPUs (AMD EPYC).", "HSE06 single point with spin, and hyperfine couplings, in VASP (168 atoms): 4,270 s on 32 vCPUs (Intel Xeon)."]}